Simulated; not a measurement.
{"formula": "Cu3TaSe3S", "space_group": "R3m", "property": "phonon spectrum", "method": {"name": "harmonic phonons by finite displacements in r²SCAN", "program": "The DFT code for the forces and phonopy 4.13 for the interpolation, with our own scripts for the force constants and sums", "known_error": "In our tests of r²SCAN on insulators without moments, the highest optical frequency at Γ, without any longitudinal shift, was typically 1.3% from the measured one (91 crystals) and the entropy at 298 K 1.2% (62), with nine in ten within about 6 and 4%, but one soft polar mode was 30% too low."}, "notes": ["The force constants are from frozen waves at 4 distinct wavevectors, on a superlattice that is at least 11 Å across.", "The LO–TO splitting is from Born charges and ε∞ found by perturbation theory with r²SCAN.", "The optical frequencies at Γ are without the shift of the longitudinal modes.", "The sums over the modes are given whether or not the crystal survives to each temperature, and leave out anharmonicity and thermal expansion.", "An instability between the calculated wavevectors could be missed, as could a weak one to a uniform strain.", "The Debye temperature is that of a Debye spectrum with the same mean frequency, and can lie far from the usual one, which rests on the sound waves.", "The dispersion's lines are in the reciprocal axes of the conventional cell, and run from Γ up to the wave that doubles the primitive cell. A point with * is interpolated, which is least sure for the lowest branches, and can make a real mode imaginary. At ζ = 0 the longitudinal modes have their shift for that direction.", "Wavevectors q are in the reciprocal axes of the conventional cell.", "The values leave out spin–orbit coupling.", "The remaining notes are on the crystal's structure and ground state.", "r²SCAN puts Cu's and Ag's filled d levels too high, so such a compound's gap is typically 0.6 to 1.1 eV too narrow, and can close."], "structure": {"cell": {"a": 7.89, "c": 9.894}, "sites": [["Cu", "9b", 0.1637, 0.8363, 0], ["Ta", "3a", 0, 0, 0.1703], ["Se", "9b", 0.1689, 0.8311, 0.25], ["S", "3a", 0, 0, 0.9368]], "relaxed_in": "r²SCAN", "starting_structure": "a calculated one from the Materials Project"}, "values": {"has_imaginary_modes": false, "highest_frequency_cm-1": 411, "optical_frequencies_at_gamma_cm-1": [76, 79, 79, 120, 120, 121, 144, 144, 151, 164, 164, 167, 178, 179, 179, 259, 260, 260, 284, 284, 404], "highest_longitudinal_frequency_at_gamma_cm-1": 411, "frequencies_at_zone_boundary_cm-1": {"q = (1/2, 0, 1/2)": [38, 39, 67, 71, 76, 83, 121, 123, 125, 135, 141, 147, 164, 167, 170, 173, 178, 184, 253, 261, 265, 282, 286, 405], "q = (0, 1/2, 1)": [41, 58, 70, 73, 81, 83, 117, 126, 127, 127, 142, 147, 167, 168, 173, 173, 182, 182, 255, 259, 267, 284, 285, 407], "q = (0, 0, 3/2)": [43, 45, 45, 85, 85, 90, 115, 115, 132, 133, 133, 163, 169, 169, 173, 173, 182, 182, 261, 261, 263, 286, 286, 410]}, "dispersion_cm-1": {"(ζ, 0, 0)": {"ζ = 0": [0, 0, 0, 76, 79, 79, 120, 120, 121, 144, 144, 151, 164, 164, 167, 177, 179, 180, 259, 261, 261, 284, 289, 404], "ζ = 3/8*": [33, 36, 55, 72, 76, 79, 122, 122, 123, 139, 141, 149, 164, 166, 170, 174, 179, 183, 254, 261, 265, 283, 287, 404], "ζ = 3/4*": [53, 54, 57, 71, 77, 86, 121, 124, 128, 131, 132, 155, 166, 168, 172, 174, 180, 183, 256, 261, 265, 284, 286, 407], "ζ = 9/8*": [47, 54, 57, 75, 81, 85, 119, 123, 129, 130, 133, 157, 167, 167, 172, 175, 181, 182, 260, 261, 264, 285, 285, 409], "ζ = 3/2": [41, 58, 70, 73, 81, 83, 117, 126, 127, 127, 142, 147, 167, 168, 173, 173, 182, 182, 255, 259, 267, 284, 285, 407]}, "(ζ, ζ, 0)": {"ζ = 0": [0, 0, 0, 76, 79, 79, 120, 120, 121, 144, 144, 151, 164, 164, 167, 177, 179, 180, 259, 261, 261, 284, 289, 404], "ζ = 1/6*": [24, 31, 44, 74, 77, 78, 121, 122, 122, 141, 144, 148, 164, 165, 169, 175, 179, 182, 255, 261, 264, 283, 287, 404], "ζ = 1/4*": [36, 43, 60, 71, 75, 78, 122, 123, 124, 136, 143, 147, 165, 166, 170, 174, 179, 183, 253, 260, 266, 283, 286, 404], "ζ = 1/3*": [47, 48, 68, 71, 75, 79, 122, 125, 126, 130, 143, 147, 166, 167, 172, 173, 180, 183, 253, 260, 267, 283, 286, 405], "ζ = 1/2": [41, 58, 70, 73, 81, 83, 117, 126, 127, 127, 142, 147, 167, 168, 173, 173, 182, 182, 255, 259, 267, 284, 285, 407]}, "(0, 0, ζ)": {"ζ = 0": [0, 0, 0, 76, 79, 79, 120, 120, 121, 144, 144, 151, 164, 164, 167, 178, 179, 179, 260, 261, 261, 284, 284, 411], "ζ = 3/8*": [27, 27, 42, 72, 79, 79, 121, 121, 123, 141, 141, 152, 164, 164, 168, 178, 180, 180, 261, 261, 261, 284, 284, 410], "ζ = 3/4*": [47, 47, 63, 73, 78, 78, 122, 122, 127, 134, 134, 155, 166, 166, 170, 177, 180, 180, 261, 261, 262, 285, 285, 409], "ζ = 9/8*": [49, 49, 50, 81, 81, 87, 119, 119, 131, 132, 132, 159, 168, 168, 172, 175, 181, 181, 261, 261, 263, 285, 285, 409], "ζ = 3/2": [43, 45, 45, 85, 85, 90, 115, 115, 132, 133, 133, 163, 169, 169, 173, 173, 182, 182, 261, 261, 263, 286, 286, 410]}}, "density_of_states": {"bin_width_cm-1": 25, "percent_of_modes": [0, 6, 10, 9, 9, 14, 18, 9, 0, 0, 12, 8, 0, 0, 0, 0, 4]}, "mean_frequency_cm-1": 165, "mean_frequency_by_element_cm-1": {"Cu": 130, "Ta": 162, "Se": 164, "S": 280}, "debye_temperature_of_the_mean_frequency_K": 317, "widest_gap_cm-1": 115, "branch_groups": [{"branches": 6, "range_cm-1": [0, 90], "kinetic_energy_percent": {"Cu": 46, "Se": 34, "Ta": 16}}, {"branches": 12, "range_cm-1": [115, 184], "kinetic_energy_percent": {"Cu": 48, "Se": 41}}, {"branches": 3, "range_cm-1": [253, 267], "kinetic_energy_percent": {"S": 55, "Se": 31}}, {"branches": 2, "range_cm-1": [282, 289], "kinetic_energy_percent": {"Se": 55, "Ta": 35}}, {"branches": 1, "range_cm-1": [404, 411], "kinetic_energy_percent": {"S": 85, "Ta": 13}}], "zero_point_energy_meV_per_atom": 30.8, "vibrational_free_energy_meV_per_atom": {"50 K": 30, "100 K": 25, "200 K": 5, "298 K": -27, "600 K": -166, "1000 K": -411}, "vibrational_entropy_J_per_K_mol_atoms": {"50 K": 4.6, "100 K": 12.9, "200 K": 26.2, "298 K": 35.3, "600 K": 52.1, "1000 K": 64.7}, "isochoric_heat_capacity_J_per_K_mol_atoms": {"50 K": 8.1, "100 K": 16.0, "200 K": 21.8, "298 K": 23.4, "600 K": 24.5, "1000 K": 24.8}, "isochoric_specific_heat_at_298_K_J_per_g_K": 0.292, "mean_on_site_force_constant_N_per_m": {"Cu": 75, "Ta": 387, "Se": 150, "S": 167}, "rms_displacement_along_one_axis_at_298_K_Å": {"Cu": 0.121, "Ta": 0.08, "Se": 0.101, "S": 0.101}, "rms_displacement_along_one_axis_at_0_K_Å": {"Cu": 0.051, "Ta": 0.03, "Se": 0.042, "S": 0.05}, "rms_displacement_by_axis_at_298_K_Å": {"Cu": {"c": 0.124, "perpendicular to c": 0.119}, "Ta": {"c": 0.082, "perpendicular to c": 0.08}, "Se": {"c": 0.106, "perpendicular to c": 0.098}, "S": {"c": 0.091, "perpendicular to c": 0.105}}}, "ground_state": {"method": "r²SCAN", "program": "dft", "energy_above_hull_meV_per_atom": 0, "magnetic_order": "none"}, "notes_on_the_results": {"notes": ["The zone's boundary is listed only where a wave doubles the cell. The softest mode there has 37% of its kinetic energy on Se, 31% on Cu and 28% on Ta. Cu moves furthest."]}, "run_times": {"this_property": ["r²SCAN single point, 13 runs (8 atoms, 128 k-points): 17 to 35 s each on 4 vCPUs (AMD EPYC), summing to 6.7 min.", "r²SCAN single point, 34 runs (16 atoms): from 10 s to 20 s (both of those: 64 k-points) on 16 vCPUs (AMD EPYC), summing to 8.8 min.", "r²SCAN DFPT permittivity and Born charges with their ground state (8 atoms, 108 k-points, further k-points of its own for the field's response): 22 s on 16 vCPUs (AMD EPYC).", "phonopy, phonon spectrum and thermal properties from given force constants (8 atoms): 2 s on 4 vCPUs (AMD EPYC).", "phonopy, phonon density of states from given force constants (8 atoms): 2 s on 4 vCPUs (AMD EPYC).", "phonopy, phonon dispersion from given force constants (8 atoms): 2 s on 4 vCPUs (AMD EPYC).", "Together these used 2.9 vCPU-hours."]}}